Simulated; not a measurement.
{"formula": "SrCoO3", "space_group": "C2/c", "property": "magnetic ground state among collinear orders", "method": {"name": "r²SCAN+U (U = 2.3 eV on Co)", "program": "dft", "known_error": "On oxides and halides with a U in our tests, it told rightly whether a magnet has a net moment or is an antiferromagnet in 158 of 184, missed measured ordered moments by 0.3 μB on average, and gave an order to 10 of 11 that really have none. Its competing phases and elements may have used any of our builds. Put on one zero, their energies agreed within 0.13 meV per atom in nine of ten, but about one magnetic run in fifty ended in another state."}, "notes": ["The moments are spins alone, and a site's is that within a sphere whose radius is about 0.4 of its atom's shortest bond.", "A label such as O2 counts that element's sites, in the structure's order.", "In our tests on oxides, the gap in r²SCAN with a U missed measured ones by 0.5 eV on average, and was about as often too wide as too narrow."], "caution": "Some of these results are doubtful; see the notes after them.", "values": {"magnetic_order": "antiferromagnetic", "kind_of_order_is_decided_in_this_method": true, "net_moment_μB_per_formula_unit": 0.0, "site_moments_μB": {"Co": [0.92, -0.92], "O2": [0.08, -0.08]}, "list_of_orders": [{"order": "the ground state's order (spins opposed in all of the Co–Co pairs at 2.41 Å, all at 5.39 Å and none at 5.44 Å)", "energy_meV_per_magnetic_atom": -2.1}, {"order": "spins opposed in none of the Co–Co pairs at 2.41 Å, all at 5.39 Å and none at 5.44 Å", "energy_meV_per_magnetic_atom": -1.3}, {"order": "spins opposed in all of the Co–Co pairs at 2.41 Å, half at 5.39 Å and all at 5.44 Å", "energy_meV_per_magnetic_atom": -1.0}, {"order": "spins opposed in none of the Co–Co pairs at 2.41 Å, half at 5.39 Å and all at 5.44 Å", "energy_meV_per_magnetic_atom": -1.0}, {"order": "parallel spins", "energy_meV_per_magnetic_atom": 0}]}, "measured": ["Measured on SrCoO3 (cubic perovskite, Pm-3m): saturation moment per atom 0.5 μB."], "structure": {"cell": {"a": 5.441, "b": 9.309, "c": 4.824, "beta": 98.29}, "sites": [["Sr", "4e", 0, 0.3333, 0.25], ["Co", "4a", 0, 0, 0], ["O", "4e", 0, 0.8463, 0.25], ["O", "8f", 0.2304, 0.0764, 0.3001]], "relaxed_in": "r²SCAN+U (U = 2.3 eV on Co)", "starting_structure": "a calculated one from the Alexandria database"}, "ground_state": {"method": "r²SCAN+U", "program": "dft", "energy_above_hull_meV_per_atom": 7}, "notes_on_the_results": {"notes": ["By their coarse meshes of k-points, the list's energies can be several meV off.", "In a separate calculation of its elastic constants at 0 K, a strain lowered the structure's energy, so it came out mechanically unstable. These values are for it undistorted.", "Spins are opposed in all of the Co–Co pairs at 2.41 Å. The spins form alternating (011) layers, 2.1 Å apart.", "This is the lowest state found from 15 collinear starts. The list's distances and energies, per Co, are from rougher runs with fewer k-points, on the structure relaxed from parallel spins. With the two compared states relaxed and with the full k-points, this state lies 2.7 meV per Co below parallel spins. The list leaves out further states, from −1.0 up.", "The electrons with a U may settle in several states, and this is the lowest that a search found in this cell."]}}